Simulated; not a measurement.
{"formula": "NiRhTe4", "space_group": "P2/m", "property": "relaxed structure and formation energy", "method": {"name": "r²SCAN+rVV10", "program": "dft", "known_error": "On layered crystals in our tests, it missed measured formation enthalpies by 0.08 eV per atom and volumes by 1.9% on average. Its competing phases and elements may have used any of our builds. Put on one zero, their energies agreed within 0.13 meV per atom in nine of ten, but about one magnetic run in fifty ended in another state."}, "notes": ["A learned potential took the relaxation's first steps, and DFT finished it. No distortion of lower symmetry was looked for, except any that an order of spins or orbitals brings, so the crystal may be unstable against one.", "The values with spin–orbit coupling rest on a further run, with no atom moved. All the others leave it out.", "The hull is built from a list of measured and predicted phases of these elements, in the same method. Most of those were relaxed by a learned potential and then loosely by DFT, which in a few left the potential's cell as it was.", "In our tests the cohesive energies of 22 transition metals missed by 0.4 eV per atom on average, and a compound carries its elements' errors in proportion.", "The states at the Fermi level are averaged over about 0.1 eV.", "A label such as Te1 counts that element's sites, in the structure's order.", "The formation energy is relative to ferromagnetic fcc Ni, fcc Rh and trigonal Te.", "Our list of phases has no other structure of this formula, so none was compared."], "structure": {"cell": {"a": 5.296, "b": 3.915, "c": 6.767, "beta": 89.79}, "sites": [["Ni", "1a", 0, 0, 0], ["Rh", "1f", 0, 0.5, 0.5], ["Te", "2m", 0.2566, 0, 0.6687], ["Te", "2n", 0.2392, 0.5, 0.1592]], "relaxed_in": "r²SCAN+rVV10", "before_relaxation": {"source": "a calculated one from the Alexandria database", "space_group": "P2/m", "cell": {"a": 5.329, "b": 3.958, "c": 6.848, "beta": 90.29}, "sites": [["Ni", "1a", 0, 0, 0], ["Rh", "1f", 0, 0.5, 0.5], ["Te", "2m", 0.2547, 0, 0.6712], ["Te", "2n", 0.2394, 0.5, 0.1613]]}}, "values": {"formation_energy_eV_per_atom": -0.358, "energy_above_hull_meV_per_atom": 4, "cohesive_energy_eV_per_atom": 3.82, "band_gap_eV": 0.0, "states_at_fermi_level_per_eV_per_atom": 0.32, "unenhanced_sommerfeld_coefficient_mJ_per_K2_per_mol_of_atoms": 0.76, "density_g_per_cm3": 7.95, "volume_Å3_per_atom": 23.38, "magnetic_order": "none", "formation_energy_with_spin_orbit_eV_per_atom": -0.355, "band_gap_with_spin_orbit_eV": 0.0, "states_at_fermi_level_with_spin_orbit_per_eV_per_atom": 0.31, "dimensions_of_bonding": 2, "is_polar": false, "nearest_neighbours_Å": {"Ni–Te": 2.57, "Rh–Te": 2.63}, "neighbours": {"Ni": "6 Te (4 at 2.57 and 2 at 2.62 Å) [NiTe₆ octahedron, angles 81 to 99°]", "Rh": "6 Te (2 at 2.63 and 4 at 2.64 Å) [RhTe₆ octahedron, angles 82 to 98°]", "Te1": "1 Ni at 2.62 Å and 2 Rh at 2.64 Å", "Te2": "2 Ni at 2.57 Å and 1 Rh at 2.63 Å"}, "shortest_distances_of_other_pairs_Å": {"Ni–Rh": 3.91, "Ni–Ni": 3.91, "Rh–Rh": 3.91}, "lowest_mixture_of_other_formulas": [{"formula": "Ni2RhTe6", "space_group": "P-31m", "share_of_atoms": 0.75, "formation_energy_eV_per_atom": -0.323, "structure_is_from": "Alexandria"}, {"formula": "RhTe2", "space_group": "C2/m", "share_of_atoms": 0.25, "formation_energy_eV_per_atom": -0.479, "structure_is_by_analogy": true}], "energy_above_that_mixture_meV_per_atom": 4}, "notes_on_the_results": {"notes": ["Through its 6 Te, Ni shares edges with 2 Ni and 4 Rh. Through its 6 Te, Rh shares edges with 4 Ni and 2 Rh.", "The strongest bonds, judged by their lengths, form layers, and the shortest contact between those is Te–Te at 3.44 Å.", "The RhTe₂ in the mixture lies 24 meV per atom below a measured form, which is in space group Pa-3 (COD 4124648).", "The relaxed crystal is itself among the listed phases, one built by analogy with a form of NiCoTe₄.", "No lower state came from starting with parallel or opposed spins."]}, "run_times": {"relaxation_and_ground_state": ["The learned potential PET-OMat, first guess at the structure, which DFT may not use (6 atoms): 10 s on 4 vCPUs (AMD EPYC).", "r²SCAN+rVV10 single point, 8 runs (6 atoms): from 11 s (224 k-points, light settings) to 32 s (224 k-points, spin-polarised, light settings) on 4 vCPUs (Intel Xeon), summing to 2.1 min.", "r²SCAN+rVV10 single point, 5 runs (12 atoms, spin-polarised, light settings): from 11 s (112 k-points) to 13 s (128 k-points) on 16 vCPUs (AMD EPYC), summing to 61 s.", "r²SCAN+rVV10 relaxation, 2 runs (6 atoms): 14 s (280 k-points, 7 steps) and 25 s (630 k-points, 6 steps) on 16 vCPUs.", "r²SCAN+rVV10 single point with band energies (6 atoms, 300 k-points, bands at 420 k-points): 10 s on 16 vCPUs (AMD EPYC).", "r²SCAN+rVV10 single point with density of states (6 atoms, 144 k-points, 1,152-point k-mesh for the density of states): 13 s on 16 vCPUs (Intel Xeon).", "r²SCAN+rVV10+SOC single point with density of states (6 atoms, 144 k-points, 1,152-point k-mesh for the density of states): 26 s on 16 vCPUs (AMD EPYC).", "Together these used 49 vCPU-minutes."]}}